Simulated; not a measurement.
{"formula": "GaOF", "space_group": "P4_12_12", "property": "electronic permittivity and Born charges", "method": {"name": "HSE06 perturbation theory, with the ions held, on the structure from r²SCAN", "program": "dft", "known_error": "In our tests of HSE06 on 19 crystals without moments, the electronic permittivity was typically 2% from the measured one, and at worst 35% too low."}, "notes": ["The indices and the reflectance, at normal incidence, hold well below the gap and above the vibrations, and the polarisability is by Clausius and Mossotti's relation. A single permittivity is a mean over directions, and the single index and the reflectance follow from the mean electronic permittivity. The principal indices are listed lowest first, and the birefringence is their spread.", "Tensors have x along a and y in the plane of a and b, and a Born tensor is that of the atom at its site's listed position, with a row for each direction of the field.", "The structure's stability wasn't tested in HSE06.", "The remaining notes are on the crystal's structure and ground state.", "The gap in r²SCAN is typically 20 to 30% too narrow, by our tests."], "structure": {"cell": {"a": 4.886, "c": 5.604}, "sites": [["Ga", "4a", 0.0648, 0.0648, 0], ["O", "4a", 0.3328, 0.3328, 0], ["F", "4a", 0.6895, 0.6895, 0]], "relaxed_in": "r²SCAN", "starting_structure": "a calculated one, made by putting other elements into a structure from the Materials Project or the Crystallography Open Database and relaxing it with the learned potential PET-OMat"}, "values": {"electronic_permittivity": 2.8, "refractive_index": 1.67, "principal_refractive_indices": [1.651, 1.651, 1.716], "birefringence": 0.066, "reflectance_below_the_gap": 0.063, "electronic_polarisability_Å3_per_formula_unit": 2.99, "electronic_permittivity_tensor": [[2.72, 0, 0], [0, 2.72, 0], [0, 0, 2.95]], "born_charges_e": [{"site": "Ga", "mean": 3.04, "tensor": [[2.91, 0.25, 0.24], [0.25, 2.91, -0.24], [0.1, -0.1, 3.29]]}, {"site": "O", "mean": -1.79, "tensor": [[-1.76, -0.49, 0.17], [-0.49, -1.76, -0.17], [0.14, -0.14, -1.83]]}, {"site": "F", "mean": -1.25, "tensor": [[-1.15, -0.35, 0.13], [-0.35, -1.15, -0.13], [0.16, -0.16, -1.46]]}]}, "ground_state": {"method": "r²SCAN", "program": "dft", "energy_above_hull_meV_per_atom": 14, "magnetic_order": "none"}, "run_times": {"this_property": ["HSE06 single point (12 atoms, 3×3×3 k-mesh): 11 s on 16 vCPUs (AMD EPYC).", "HSE06 DFPT permittivity and Born charges with their ground state (12 atoms, 3×3×3 k-mesh, further k-points of its own for the field's response): 38 s on 16 vCPUs (AMD EPYC).", "Together these used 13 vCPU-minutes."]}}